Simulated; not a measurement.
{"formula": "BaAgAu2Ga2", "space_group": "P-3m1", "property": "relaxed structure and formation energy", "method": {"name": "r²SCAN", "program": "our DFT code", "known_error": "On alloys and other crystals with few anions or none in our tests, it missed measured formation enthalpies by 0.05 eV per atom and volumes by 1.5% on average. Its competing phases and elements may have used any of our builds. Put on one zero, their energies agreed within 0.13 meV per atom in nine of ten, but about one magnetic run in fifty ended in another state."}, "notes": ["A learned potential took the relaxation's first steps, and DFT finished it. No distortion of lower symmetry was looked for, except any that an order of spins or orbitals brings, so the crystal may be unstable against one.", "The values with spin–orbit coupling rest on a further run, with no atom moved. All the others leave it out. In our tests on six compounds, our DFT code and VASP differed by 0.01 eV per atom on average in the coupling's effect on the formation energy.", "The hull is built from a list of measured and predicted phases of these elements, in the same method. Most of those were relaxed by a learned potential and then loosely by DFT, which in a few left the potential's cell as it was.", "In our tests the cohesive energies of 22 transition metals missed by 0.4 eV per atom on average, and a compound carries its elements' errors in proportion.", "The states at the Fermi level are averaged over about 0.1 eV.", "The formation energy is relative to bcc Ba, fcc Ag, fcc Au and α-Ga.", "Our list of phases has no other structure of this formula, so none was compared."], "values": {"formation_energy_eV_per_atom": -0.492, "energy_above_hull_meV_per_atom": 29, "cohesive_energy_eV_per_atom": 3.4, "band_gap_eV": 0.0, "states_at_fermi_level_per_eV_per_atom": 0.39, "unenhanced_sommerfeld_coefficient_mJ_per_K2_per_mol_of_atoms": 0.91, "density_g_per_cm3": 9.54, "volume_Å3_per_atom": 22.59, "magnetic_order": "none", "formation_energy_with_spin_orbit_eV_per_atom": -0.503, "band_gap_with_spin_orbit_eV": 0.0, "states_at_fermi_level_with_spin_orbit_per_eV_per_atom": 0.4, "dimensions_of_bonding": 3, "is_polar": false, "nearest_neighbours_Å": {"Au–Ga": 2.6, "Ag–Ga": 2.94, "Ba–Au": 3.57}, "neighbours": {"Ba": "6 Au at 3.57 Å, 6 Ga at 3.59 Å and 2 Ag at 3.86 Å", "Ag": "6 Ga at 2.94 Å, 6 Au at 2.96 Å and 2 Ba at 3.86 Å", "Au": "4 Ga (3 at 2.60 and 1 at 2.80 Å), 3 Ag at 2.96 Å and 3 Ba at 3.57 Å", "Ga": "4 Au (3 at 2.60 and 1 at 2.80 Å), 3 Ag at 2.94 Å and 3 Ba at 3.59 Å"}, "shortest_distances_of_other_pairs_Å": {"Ga–Ga": 3.79, "Au–Au": 3.84}, "lowest_mixture_of_other_formulas": [{"formula": "BaAu2Ga2", "space_group": "P4/nmm", "share_of_atoms": 0.833, "formation_energy_eV_per_atom": -0.625, "structure_is_by_analogy": true}, {"formula": "Ag", "share_of_atoms": 0.167}], "energy_above_that_mixture_meV_per_atom": 29}, "structure": {"cell": {"a": 4.501, "c": 7.723}, "sites": [["Ba", "1a", 0, 0, 0], ["Ag", "1b", 0, 0, 0.5], ["Au", "2d", "1/3", "2/3", 0.3168], ["Ga", "2d", "1/3", "2/3", 0.6789]], "relaxed_in": "r²SCAN", "before_relaxation": {"source": "a calculated one from the Alexandria database", "space_group": "P-3m1", "cell": {"a": 4.597, "c": 7.628}, "sites": [["Ba", "1a", 0, 0, 0], ["Ag", "1b", 0, 0, 0.5], ["Au", "2d", "1/3", "2/3", 0.313], ["Ga", "2d", "1/3", "2/3", 0.6782]]}}, "notes_on_the_results": {"notes": ["No lower state came from starting with parallel spins."]}, "run_times": {"relaxation_and_ground_state": ["The learned potential PET-MAD, first guess at the structure, which DFT may not use (6 atoms): 16 s on 4 vCPUs (AMD EPYC).", "Our DFT code, r²SCAN single point, 5 runs (6 atoms): from 7 s (288 k-points, light settings) to 15 s (847 k-points) on 4 vCPUs (AMD EPYC), summing to 56 s.", "Our DFT code, r²SCAN relaxation (6 atoms, 375 k-points, 5 steps): 21 s on 4 vCPUs (AMD EPYC).", "Our DFT code, r²SCAN relaxation (6 atoms, 847 k-points, 4 steps): 9 s on 16 vCPUs (AMD EPYC).", "Our DFT code, r²SCAN single point with band energies (6 atoms, 375 k-points, bands at 202 k-points): 21 s on 4 vCPUs (AMD EPYC).", "Our DFT code, r²SCAN single point with density of states (6 atoms, 196 k-points, 1,568-point k-mesh for the density of states): 14 s on 4 vCPUs (AMD EPYC).", "Our DFT code, r²SCAN+SOC single point with density of states (6 atoms, 196 k-points, 1,568-point k-mesh for the density of states): 24 s on 16 vCPUs (AMD EPYC).", "Together these used 17 vCPU-minutes."]}}